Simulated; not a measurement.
{"formula": "Cs3Pa2O5F2", "space_group": "I4/mmm", "property": "band gap", "method": {"name": "HSE06, without phonons or spin–orbit coupling", "program": "dft", "known_error": "We have no test on such magnets, and in our tests on four magnetic dioxides of actinides HSE06 missed the measured gap by 0.3 eV on average."}, "notes": ["Whether the gap is direct is judged in the zone of the magnetic cell, which is twice as large as the crystal's primitive cell and folds its bands.", "HSE06 with spin–orbit coupling isn't set up here for magnets.", "Spin–orbit coupling, which is left out, splits a partly filled f shell, and may change this gap markedly.", "The remaining notes are on the crystal's structure and ground state.", "Few compounds of Pa have been made, so a missing competing phase is likelier than usual.", "A partly filled 5f shell has several states in r²SCAN, and a calculation can end in one that is up to 0.1 eV per atom above the lowest, with another gap and another ranking of the magnetic orders.", "r²SCAN can give a metal moments that are too large, or that the real one lacks, and can choose the wrong order."], "caution": "Some of these results are doubtful; see the notes after them.", "structure": {"cell": {"a": 4.426, "c": 24.673}, "sites": [["Cs", "2a", 0, 0, 0], ["Cs", "4e", 0, 0, 0.1885], ["Pa", "4e", 0, 0, 0.4102], ["O", "2b", 0, 0, 0.5], ["O", "8g", 0, 0.5, 0.0965], ["F", "4e", 0, 0, 0.3146]], "relaxed_in": "r²SCAN", "starting_structure": "a calculated one from the Alexandria database"}, "values": {"band_gap_eV": 0.64, "gap_type": "direct", "least_direct_gap_eV": 0.64, "band_gap_with_spin_orbit_eV": null, "sizes_of_the_largest_moments_within_atomic_spheres_μB": {"Pa": 0.77}}, "ground_state": {"method": "r²SCAN", "program": "dft", "energy_above_hull_meV_per_atom": 29, "band_gap_eV": 0.0, "band_gap_with_spin_orbit_eV": 0.0, "magnetic_order": "antiferromagnetic", "kind_of_order_is_decided_in_this_method": false}, "notes_on_the_results": {"notes": ["HSE06's state is the lower of two that were found with the d or f orbitals filled differently, by 12 meV per atom.", "HSE06's run for the gap ends with other moments than the ground state's: the net moment per formula unit goes from 0.00 to 1.00 μB.", "The structure was relaxed as a metal's, since r²SCAN leaves it no gap.", "The remaining notes are on the crystal's structure and ground state.", "The ground state's moments on protactinium are the spins alone, without the orbital moments that spin–orbit coupling brings. The real moments on protactinium, and their order, may be quite different, or they may vanish.", "The magnetic order is undecided, since the lowest states are too close to rank with confidence.", "r²SCAN puts the filled 5f levels of protactinium too high and the empty ones too low, which can close a gap. Such salts are usually insulators, so the real crystal may well have a gap."]}, "run_times": {"this_property": ["HSE06 single point with band energies, 3 runs (24 atoms, 36 k-points, spin-polarised): from 7.4 min to 23 min (both of those: bands at 9 k-points) on 32 vCPUs (Intel Xeon), summing to 38 min.", "PBEsol+U single point, 2 runs (24 atoms, 9 k-points, spin-polarised): 34 to 36 s each on 4 vCPUs (Intel Xeon).", "PBEsol+U search for the lowest filling of the orbitals (24 atoms, 9 k-points, spin-polarised, light settings): 33 s on 4 vCPUs (Intel Xeon).", "Together these used 20 vCPU-hours."]}}